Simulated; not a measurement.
{"formula": "Eu2TeI2", "space_group": "R-3m", "property": "refractive index and optical absorption", "method": {"name": "r²SCAN+rVV10 by independent particles, moved to HSE06's gap, without excitons, local fields, phonons or spin–orbit coupling", "program": "dft", "known_error": "In our test on PbTe, whose gap spin–orbit coupling nearly closes, this method falsely made it a solar cell of 28% efficiency."}, "notes": ["Spin–orbit coupling, which is left out, may change the gap and this spectrum.", "The onsets share the error of HSE06's gap. In our tests on three rock-salt chalcogenides of divalent europium, HSE06's gap was 1 to 1.5 eV narrower than the measured one, and we have no test on its other compounds.", "Coordinates of k are in the reciprocal axes of the conventional cell.", "The remaining notes are on the crystal's structure and ground state.", "r²SCAN can make the volume of a compound of divalent Eu 5% too small.", "r²SCAN puts europium's filled 4f states too high, so the real gap may be much wider than r²SCAN's.", "The ground state's two gaps alone don't show whether spin–orbit coupling has inverted the bands.", "With spin–orbit coupling a gap in r²SCAN+rVV10 is usually too narrow, unless the bands are inverted, so it needn't be nearer the real one than the gap without.", "r²SCAN+rVV10 can choose the wrong magnetic order, or give one to a crystal that really has none."], "caution": "Some of these results are doubtful; see the notes after them.", "structure": {"cell": {"a": 4.619, "c": 32.3}, "sites": [["Eu", "6c", 0, 0, 0.3918], ["Te", "3a", 0, 0, 0], ["I", "6c", 0, 0, 0.2184]], "relaxed_in": "r²SCAN+rVV10", "starting_structure": "a calculated one from the Alexandria database"}, "values": {"refractive_index_at_long_wavelengths": 2.2, "electronic_permittivity": 4.86, "refractive_index_at_589_nm": 2.65, "refractive_index_at_589_nm_by_polarisation": {"across c": 2.8, "along c": 2.34}, "birefringence_at_long_wavelengths": 0.124, "birefringence_at_589_nm": 0.458, "abbe_number": null, "onset_of_direct_absorption_at_1_per_μm_eV": 2.24, "onset_above_band_gap_eV": 0.27, "onset_of_direct_absorption_at_10_per_μm_eV": 2.24, "direct_absorption_at_589_nm_per_μm": 0, "efficiency_of_an_ideal_solar_cell_0.5_μm_thick_by_direct_absorption_percent": 15.2}, "ground_state": {"method": "r²SCAN+rVV10", "program": "dft", "energy_above_hull_meV_per_atom": 9, "magnetic_order": "ferromagnetic", "kind_of_order_is_decided_in_this_method": false}, "notes_on_the_results": {"notes": ["Spin–orbit coupling takes much of r²SCAN+rVV10's gap, so this spectrum, which lacks it, may be far from the real one.", "Every transition is moved up by 1.79 eV, which makes the least direct gap 2.24 eV, as in HSE06. The band gap in HSE06 is 1.97 eV, and without phonons nothing is absorbed between the two.", "The transition across r²SCAN+rVV10's least direct gap, at the zone-boundary point k = (0, 0.5, 1), is weak: its Kane energy 2|p|²/m is 0.26 eV, as a mean over polarisations (0.38 across c and 0.00 along c). The first transition at that point whose mean Kane energy is 1 eV or more lies 2.83 eV higher. But absorption is strong just above that gap, so the transition across the least direct gap doesn't describe the edge.", "The polarisations' onsets lie close together: their spread, from where one reaches 1 per μm to where all do, is 0.02 eV.", "Up to 9 eV, the mean ε₂, smoothed by 0.1 eV, has peaks of 3.8 at 2.4 eV, 1.2 at 4.3 eV, 3.8 at 5.7 eV and 7.8 at 7.9 eV.", "The mean index doesn't rise from 656 nm to 486, where it is 2.45 and 2.14, so it has no Abbe number.", "Sunlight (AM1.5G) offers 15.3 mA/cm² above the band gap of 1.97 eV, of which a film 500 nm thick on a mirror, with no reflection at its front, absorbs 10.0 by direct transitions. With only the radiative loss of a perfect absorber with that gap, a film's efficiency would be 15.2%. That is as uncertain as the absorption near the edge.", "The shift exceeds the gap that it corrects, so the strength of the absorption near the edge is uncertain. Where that absorption is strong, the index is uncertain too, even at long wavelengths. In a magnet one shift for all transitions is crude, and those within an ion's own shell, which colour many such crystals, are missing. Local fields would lower the index and the absorption most for light polarised perpendicular to its layers. In our tests on four layered semiconductors, that index less the one within the layers was 0.2 to 0.6 too high, so a large birefringence may be half the real one, and a small one many times too small or of the wrong sign. If p, d or f levels of Te and I form a band edge, spin–orbit coupling mixes them, which can brighten a weak or forbidden transition, though not one that parity forbids. r²SCAN+rVV10 misplaces the f levels of Eu, so the transitions from or to them are unreliable.", "The remaining notes are on the crystal's structure and ground state.", "The magnetic order is undecided, since the lowest states are too close to rank with confidence."]}, "run_times": {"this_property": ["HSE06 single point with band energies (5 atoms, 49 k-points, bands at 3 k-points, spin-polarised): 23 s on 16 vCPUs (AMD EPYC).", "r²SCAN+rVV10 single point with independent-particle optics (5 atoms, 242 k-points, 121-point k-mesh for the optics, 107 bands, k·p interpolation between the k-points, spin-polarised): 68 s on 4 vCPUs (AMD EPYC).", "r²SCAN+rVV10 single point with independent-particle optics (5 atoms, 242 k-points, 1 k-point for the optics, 32 empty bands, spin-polarised): 73 s on 4 vCPUs (AMD EPYC).", "Together these used 16 vCPU-minutes."]}}